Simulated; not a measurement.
{"formula": "Na2MgZnF6", "space_group": "P2_1/c", "property": "electric field gradients and quadrupole couplings", "method": {"name": "r²SCAN", "program": "dft", "known_error": "In our tests on 74 crystals, 83 quadrupole couplings of various elements lay typically 10% from the measured ones, and within 25% four times in five, though small ones can be far off."}, "notes": ["The gradients are for atoms at rest. Vzz is the tensor's principal value of largest size. A coupling is the size of eQVzz/h, for the isotope's tabulated quadrupole moment Q (Stone, IAEA, INDC(NDS)-0833, 2021). A site's number counts its element's sites in the structure's order.", "The remaining notes are on the crystal's structure and ground state.", "The gap of a halide in r²SCAN is typically 25 to 35% too narrow, by our tests."], "caution": "Some of these results are doubtful; see the notes after them.", "structure": {"cell": {"a": 5.342, "b": 5.535, "c": 9.342, "beta": 124.8}, "sites": [["Na", "4e", 0.2663, 0.0571, 0.7501], ["Mg", "2a", 0, 0, 0], ["Zn", "2d", 0.5, 0, 0.5], ["F", "4e", 0.1443, 0.0355, 0.2469], ["F", "4e", 0.2492, 0.7049, 0.0543], ["F", "4e", 0.3516, 0.1988, 0.053]], "relaxed_in": "r²SCAN", "starting_structure": "a calculated one from the Alexandria database"}, "values": {"sites": {"Na": {"Vzz_1e21_V_per_m2": -0.62, "asymmetry": 0.38, "Vzz_axis": "at 62° to its shortest bond (to F)", "isotope": "23Na", "quadrupole_coupling_size_MHz": 1.56, "highest_NQR_line_MHz": 0.798}, "Mg": {"Vzz_1e21_V_per_m2": 0.13, "asymmetry": 0.9, "isotope": "25Mg", "quadrupole_coupling_size_MHz": 0.623, "highest_NQR_line_MHz": 0.167}, "Zn": {"Vzz_1e21_V_per_m2": 0.43, "asymmetry": 0.91, "isotope": "67Zn", "quadrupole_coupling_size_MHz": 1.28, "highest_NQR_line_MHz": 0.343}, "F1": {"Vzz_1e21_V_per_m2": 5.95, "asymmetry": 0.17}, "F2": {"Vzz_1e21_V_per_m2": 5.93, "asymmetry": 0.05}, "F3": {"Vzz_1e21_V_per_m2": 5.98, "asymmetry": 0.05}}}, "ground_state": {"method": "r²SCAN", "program": "dft", "energy_above_hull_meV_per_atom": 2, "magnetic_order": "none"}, "notes_on_the_results": {"notes": ["Where the asymmetry is near 1, Vzz's sign and axis say little."]}, "run_times": {"this_property": ["r²SCAN single point with electric field gradients (20 atoms, 200 k-points): 7 s on 16 vCPUs (Intel Xeon)."]}}